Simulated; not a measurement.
{"what": "Modifying a surface, as before an etch: added HF, on hydroxylated monoclinic HfO₂(001), with 7.6 bridging OH per nm²", "coverage": "6 HF molecules in the cell, which is 5.7 per nm², or 3/2 for each (1×1) cell of the unreconstructed face", "series": "The coverage changes, through 1, 2, 4, 6 and 8 in the cell.", "method": "Plane-wave PAW DFT in our DFT code, with a smooth cutoff centred on 570 eV, a Γ-centred 2×2 mesh, a dipole correction, and Gaussian smearing of 0.02 eV, extrapolated to zero. Slabs and gases were relaxed in r²SCAN+rVV10. RPBE, rev-vdW-DF2 and HSE06 are single points on the r²SCAN+rVV10 structures and lattice, and of those only rev-vdW-DF2 has dispersion. The cell keeps the untreated lattice, so a modified layer can be strained. Energies have no zero-point, thermal or spin–orbit terms, and none is a barrier. Each slab's energy had a search for lower electronic states, spin-polarised ones included (a lighter one in HSE06). Each gas is the lowest of a few shapes, in each functional's own lowest spin, which needn't be the measured ground state.", "starting_surface": "Hf₃₂H₁₆O₇₂, over 105.5 Å². The slab was cut from the bulk crystal, with 4 trilayers, of which the lowest is held. Water was split on it, at places that were sought with the learned potential PET-MAD and ranked in r²SCAN+rVV10. Its back has the same ending, which is held too.", "search": "Basin hopping with short anneals, on the learned potentials PET-MAD-XS and PET-MAD-S (1.6), which have no spin, tried 12,669 structures, with the added atoms on the surface, in its bonds and beneath it. From the lowest, 200 more were tried on another learned potential. The lowest structures on like materials and with other added elements were also tried here, first on a learned potential. The surface's own atoms could move, but none was added or lost. A structure didn't count if a molecule had come off (but for a hydride that hydrogen bonds hold), if two like added atoms had bonded, if one lay among the held atoms, or if it stood over 6 Å above the starting top. DFT calculated 20 of them and relaxed 9, with PET-MAD-S choosing the optimiser's steps. The lowest in this cell needn't be the real surface's form, nor one that it can reach.", "known_errors": "This surface's values haven't been checked against measurements. On elemental metals, r²SCAN+rVV10 overbound 14 measured adatoms by a mean 12% of their bonds (0.41 eV), and RPBE erred by 5%. Against nine measured enthalpies of reactions among main-group gases, the bare electronic energies were off by a mean 2% (0.16 eV) in r²SCAN+rVV10, 8% in RPBE, 5% in rev-vdW-DF2 and 2% in HSE06. Against four of tungsten's fluorides, which also lack spin–orbit coupling, r²SCAN+rVV10 overbound by a mean 7% (0.9 eV). Removal energies haven't been checked against measurements, and aren't etch rates. They can jump by several eV between coverages, with how well the hole heals. Of about 1,600 whose remaining atoms another calculation also reached, a fifth were over 10% lower with the rest in its lowest known form. RPBE's removal energies can be far below the others'. In one test each on Si, TiN and HfO₂, relaxing the slabs in RPBE at its own volume raised them by 1, 5 and 19% (up to 0.65 eV), which closed under a fifth of that difference. A second search, twice as hard and from another seed, ended over 0.05 eV a cell above or below the first in 3 of 78 plain overlayers, and in 33 of 76 rebuilt layers. Those 33 differed by a median 3% of the mean reaction energy (0.04 eV), and four by over 10%. On the same structures and one k-point, VASP differed from our DFT code by a mean 0.7% in both 173 reaction energies (0.01 eV) and 100 removal energies (0.03 eV). Lower structures can still have been missed. A rebuilt layer's shift of levels depends on the structure that its search ended in, which all the methods share. In 76 such layers a second search moved it by a mean 22% (0.24 eV) in r²SCAN+rVV10, and by up to 2 eV, with a change of sign. It moved 78 plain overlayers' shifts by a mean 4%, and seven of those by 0.05 to 0.5 eV.", "lowest_structure_in_r²SCAN+rVV10": "Back bonds broken in the cell: 2 (2 of them to the starting surface's bridging OH, NHₓ or F). Added atoms that lie beneath a neighbour, other than H on N, O or a halogen: 0. Still whole: 0 of the 6 HF. Formed, and still on the surface: 2 H₂O (2 bonded to an atom of the surface).", "reaction_energies_eV (negative is downhill)": [{"reaction": "HF(g) → HF(surface, split or whole)", "mean_from_the_starting_surface": {"r²SCAN+rVV10": -1.62, "RPBE": -0.8, "rev-vdW-DF2": -1.37, "HSE06": -1.27}, "methods_on_its_sign": "they agree", "mean_from_4_to_6_in_the_cell": {"r²SCAN+rVV10": -1.53, "RPBE": -0.59, "rev-vdW-DF2": -1.29, "HSE06": -1.1}}], "taking_off_an_atom": {"about": "The energy to take one atom of the surface into the gas, alone or with ligands from within 5 Å. PET-MAD-S ranked up to 12 unlike atoms that have enough within that reach, mostly with only their own and the nearest others, and DFT relaxed what the easiest of those left behind. That had no further search, so each value is an upper bound on its reaction's energy in this cell. A lone atom was taken from a modified site. Bonds and moves are net changes, since a like atom can drop into the hole. Only these products were tried.", "from_this_surface": [{"leaves_as": "HfF₄(g)", "its_unpaired_electrons_in_r²SCAN+rVV10": 0, "energy_eV": {"r²SCAN+rVV10": 7.56, "RPBE": 2.92, "rev-vdW-DF2": 6.13, "HSE06": 5.76}, "methods_on_the_sign": "they agree", "bonds_cut": {"Hf–F": 6, "Hf–O": 7}, "net_bonds_gained_by_the_rest": {"Hf–O": 1}, "its_ligands": "It had none of its 4 ligands, and took 4 from other atoms.", "atoms_tried": 2, "largest_move_of_the_rest_Å": 2.17}, {"leaves_as": "H₂O(g)", "its_unpaired_electrons_in_r²SCAN+rVV10": 0, "energy_eV": {"r²SCAN+rVV10": 1.12, "RPBE": 0.08, "rev-vdW-DF2": 0.91, "HSE06": 0.64}, "methods_on_the_sign": "they agree", "bonds_cut": {"Hf–O": 1}, "its_ligands": "It had 2 of its 2 ligands already.", "atoms_tried": 8, "largest_move_of_the_rest_Å": 0.51}]}, "the_modified_layer": {"about": "All in r²SCAN+rVV10, as means over each group. For the surface's own atoms, two numbers are the values before and after the modification. Bonds are judged by distance. A back bond joins two of the starting surface's atoms, other than H and terminal groups, and counts as broken once it's 25% longer or another atom has gone into it. ICOHP (more negative for a stronger covalent bond, and not a bond energy) and the bond order ICOBI come from our DFT code's own, still provisional projection, and compare only between bonds of the same elements. Bader's charges are left out where their basins are in doubt. Löwdin's depend on the projection, and show only trends.", "added_atoms": [{"atoms": "4 F, bonded to 1 Hf", "height_over_those_Å": 1.83, "Bader_charge_e": -0.78, "Löwdin_charge_e": -0.53, "F–Hf": {"length_Å": 2.045, "ICOHP_eV": -5.04, "ICOBI": 0.54}}, {"atoms": "2 F, bonded to 2 Hf", "height_over_those_Å": -0.11, "Bader_charge_e": -0.79, "Löwdin_charge_e": -0.44, "F–Hf": {"length_Å": 2.093, "ICOHP_eV": -4.19, "ICOBI": 0.4}}, {"atoms": "6 H, bonded to 1 O", "height_over_those_Å": 0.49, "Bader_charge_e": 0.64, "Löwdin_charge_e": 0.41, "H–O": {"length_Å": 0.975, "ICOHP_eV": -9.21, "ICOBI": 0.74}}], "lowest_and_highest_added_atom_over_the_starting_top_Å": [-1.95, 0.27], "mean_distance_to_the_nearest_like_added_atom_Å": {"H": 2.97, "F": 3.19}, "the_surface's_atoms": [{"atoms": "4 Hf, bonded to 1 F of the added atoms", "rise_Å": -0.02, "Bader_charge_e": [2.7, 2.77], "change_of_Löwdin_charge_e": 0.04, "back_bonds_an_atom": {"before": 6.5, "kept": 6.5}, "kept_back_bonds": {"to": "O", "length_Å": [2.129, 2.16], "ICOHP_eV": [-4.66, -4.27], "ICOBI": [0.57, 0.496]}}, {"atoms": "2 Hf, bonded to 2 F of the added atoms", "rise_Å": 0.04, "Bader_charge_e": [2.69, 2.79], "change_of_Löwdin_charge_e": 0.09, "back_bonds_an_atom": {"before": 6.0, "kept": 5.0, "broken": 1.0}, "kept_back_bonds": {"to": "O", "length_Å": [2.081, 2.124], "ICOHP_eV": [-5.17, -4.6], "ICOBI": [0.639, 0.544]}}, {"atoms": "6 O, bonded to 1 H of the added atoms", "rise_Å": 0.45, "Bader_charge_e": [-1.3, -1.28], "change_of_Löwdin_charge_e": 0.03, "back_bonds_an_atom": {"before": 2.0, "kept": 1.7, "broken": 0.3}, "kept_back_bonds": {"to": "Hf", "length_Å": [2.024, 2.177], "ICOHP_eV": [-6.17, -4.09], "ICOBI": [0.807, 0.474]}}], "broken_back_bonds_in_the_cell": 2}, "levels_eV": {"about": "The edges are the highest filled and lowest empty levels on the mesh, from the vacuum over the top face. The whole slab's are often states of its untreated back. They are a thin slab's, which may be surface states, and aren't the bulk's ionisation energy or electron affinity.", "edges": {"r²SCAN+rVV10": {"before": {"whole_slab": [-7.09, -2.26]}, "after": {"whole_slab": [-6.81, -2.09]}}, "HSE06": {"before": {"whole_slab": [-7.82, -1.85]}, "after": {"whole_slab": [-7.56, -1.7]}}}, "rise_of_the_vacuum_level_over_the_held_atoms'_potential": {"r²SCAN+rVV10": -0.28, "RPBE": -0.24, "rev-vdW-DF2": -0.29, "HSE06": -0.27}}, "other_structures": {"others_that_r²SCAN+rVV10_relaxed_to_within_0.01_to_0.2_eV_a_cell": 2, "some_with_other_sites_or_bonds (which needn't be the next lowest)": [{"r²SCAN+rVV10_energy_above_this_one_eV_a_cell": 0.25, "added_atoms": "6 H bonded to 1 O; 4 F bonded to 2 Hf; 2 F bonded to 1 Hf. Broken bonds of the surface's own: 4."}, {"r²SCAN+rVV10_energy_above_this_one_eV_a_cell": 1.46, "added_atoms": "4 F bonded to 1 Hf; 4 H bonded to 1 O; 2 F bonded to 1 H; 2 H bonded to 1 F. Broken bonds of the surface's own: 0."}]}, "structure": {"about": "Relaxed in r²SCAN+rVV10, in Cartesian Å, and without its 64 deepest atoms.", "cell": [[10.179, 0.0, 0.0], [0.0, 10.368, 0.0], [0.0, 0.0, 31.0]], "added": ["H 0.04 2.21 13.75", "H 5.13 2.21 13.75", "F 4.45 0.75 13.72", "F 9.54 0.75 13.72", "H 2.31 1.34 13.66", "H 7.40 1.34 13.66", "F 9.87 5.58 13.62", "F 4.78 5.58 13.62", "H 1.41 5.97 13.17", "H 6.50 5.97 13.17", "F 5.69 4.56 11.53", "F 0.60 4.56 11.53"], "others": ["H 2.69 3.79 13.75", "H 7.78 3.79 13.75", "H 0.13 3.80 13.75", "H 5.22 3.80 13.75", "H 8.20 8.52 13.70", "H 3.11 8.52 13.70", "O 0.65 2.98 13.61", "O 5.73 2.98 13.61", "O 2.98 3.75 12.84", "O 8.07 3.75 12.84", "O 2.98 8.87 12.82", "O 8.07 8.87 12.82", "O 7.27 6.42 12.78", "O 2.18 6.42 12.78", "O 2.18 1.15 12.73", "O 7.27 1.15 12.73", "H 6.20 10.19 12.57", "H 1.12 10.19 12.57", "O 5.67 9.58 12.02", "O 0.58 9.58 12.02", "Hf 3.84 0.20 11.84", "Hf 8.93 0.20 11.84", "Hf 3.79 5.44 11.84", "Hf 8.88 5.44 11.84", "Hf 6.73 2.77 11.44", "Hf 1.64 2.77 11.44", "Hf 6.76 7.95 11.38", "Hf 1.68 7.95 11.38", "O 10.04 7.02 11.21", "O 4.95 7.02 11.21", "O 10.07 1.78 11.18", "O 4.98 1.78 11.18", "O 3.22 3.96 10.42", "O 8.31 3.96 10.42", "O 8.31 9.15 10.38", "O 3.22 9.15 10.38", "O 2.68 1.27 10.26", "O 7.77 1.27 10.26", "O 2.71 6.45 10.21", "O 7.80 6.45 10.21", "O 6.03 8.58 9.47", "O 0.94 8.58 9.47", "O 6.07 3.32 9.42", "O 0.98 3.32 9.42", "Hf 9.37 2.38 9.24", "Hf 4.28 2.38 9.24", "Hf 9.37 7.57 9.23", "Hf 4.28 7.57 9.23", "Hf 2.07 4.93 8.81", "Hf 7.16 4.93 8.81", "Hf 2.08 10.15 8.80", "Hf 7.17 10.15 8.80", "O 5.43 6.00 8.57", "O 0.34 6.00 8.57", "O 0.31 0.80 8.56", "O 5.40 0.80 8.56"]}, "run_times": ["r²SCAN+rVV10 relaxation of the starting surface in our DFT code, with other functionals' single points (120 atoms): 681 s on 16 vCPUs (AMD EPYC).", "r²SCAN+rVV10 relaxations of a gas in our DFT code, with other functionals' single points, 3 runs (2 to 5 atoms): 202 to 1,851 s each on 8 vCPUs (AMD EPYC).", "r²SCAN+rVV10 relaxations with the treatment undone, in our DFT code (120 atoms): 174 s on 16 vCPUs (Intel Xeon).", "HSE06 single points in our DFT code, from r²SCAN+rVV10's states, 2 runs (120 to 132 atoms): 62 to 120 s each on one H200.", "basin hopping on the learned potentials PET-MAD-XS and PET-MAD-S (1.6), 2 runs (132 atoms): 2,870 to 3,449 s each on 16 vCPUs (AMD EPYC, Intel Xeon).", "random changes to structures, with no calculation: 10 s on 4 vCPUs (AMD EPYC).", "relaxations with a learned potential, and not DFT, 3 runs (132 atoms): 1 to 40 s each on one shared H100.", "r²SCAN+rVV10 relaxations of a coverage's candidates in our DFT code, with other functionals' single points (132 atoms): 2,922 s on 16 vCPUs (AMD EPYC).", "r²SCAN+rVV10 relaxations of the surfaces that products leave behind, in our DFT code, with other functionals' single points (127 atoms): 1,900 s on 16 vCPUs (AMD EPYC)."]}